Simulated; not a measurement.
{"step": "Ir(Cp)* → Ir(cyclo[CCHCHCHCH])* + H*", "abbreviations": {"Cp": "cyclopentadienyl, C5H5"}, "face": "Ir(100)", "about": "Part of a network of reactions for the thermal atomic layer deposition of Ir on itself. The slab was cut from the crystal at rev-vdW-DF2's lattice (a = 3.859 Å), and is 7.7 Å thick, with its lowest 60% of atoms held. In rev-vdW-DF2 its surface energy is 22% above that of the lowest face that was tried, (111). In rev-vdW-DF2's tests of this slab with Cl, CO and an adatom, a finer k-mesh than the energies' moved an energy of adsorption by up to 0.009 eV (0.5%), a wider cell (where the site was the same) by 0.02 eV (0.9%), and more held layers by 0.06 eV (3.3%), where the percentages are of those energies' mean size. This face is as it was cut. A real clean Ir(100) takes on a denser, nearly hexagonal top layer, which many adsorbates undo, and which wasn't calculated.", "method": "Plane-wave PAW DFT in our DFT code. rev-vdW-DF2 made the structures and vibrations, from starts that learned potentials proposed, and r²SCAN+rVV10, optB88-vdW and RPBE are single points on those structures. optB88-vdW is close kin to rev-vdW-DF2, so their agreement shows little, and RPBE has no dispersion, so it binds large fragments too weakly. A star marks what is adsorbed. Each fragment is alone in its cell on a clean face, where a film that grows is crowded and rough. Energies are electronic, with no zero-point energy unless they say so. The slab is Ir80, with its lowest 48 atoms held, in a cell of 1.19 nm² by 25 Å, with a dipole correction. Its k-mesh is 2×2 shifted for structures and 3×3 shifted for energies, which are extrapolated from a Gaussian smearing of 0.2 eV. Each energy had a search for lower electronic states. rev-vdW-DF2's also tested for a magnet, and the other methods have spin only where it found one. Wavenumbers are with the slab held still, so by the reduced mass the stretch of a bond to one of its atoms is too low, by up to about half where that atom is much the lighter. Reactants and products are each at their lowest found, and apart, from runs that aren't among those timed here. Atoms count as bonded within 1.22 times the sum of their covalent radii plus 0.1 Å, and hollows of different stacking aren't told apart.", "search": "The learned potential PET-MAD began 18 scans and 40 guesses with the bonds half made, and refined the lowest, which it also tried at 24 other places. Another learned potential climbed from 32 copies of the lowest tops. DFT tried 3 of the lowest paths, and a lower one may exist. Moves between sites and conformers are taken to be faster than the step. One calculator jumped between all these structures, which is the likely cause of any warning on its trajectory's energy.", "known_errors": ["Against 15 barriers of small molecules on Ru, Rh, Ir and NiAl, derived from measurements (three are those of functionals that match molecular beams, one of them RPBE), the mean absolute error was 0.41 eV (46% of the mean size) in rev-vdW-DF2, 0.50 (55%) in r²SCAN+rVV10, 0.35 (39%) in optB88-vdW and 0.16 (18%) in RPBE. On average rev-vdW-DF2 put the 7 from the gas 0.56 eV (77%) too low, the 5 splittings on the surface 0.29 eV (31%) too low and the 3 recombinations 0.28 eV (22%) too high. In rev-vdW-DF2, 29 differences between them of over 0.2 eV (0.87 on average) were 58% off, and 86% had the right sign. So rev-vdW-DF2 missed our pass mark (0.2 eV and 25%, with differences under 50% off and 85% right in sign). RPBE met it. Trends between faces are barely tested. No measured case had a halogen, a precursor or a large ligand, or was on Mo or a silicide.", "In all 26 whole reactions that were checked against tabulated enthalpies (of metal halides, carbonyls and RuO₄), all four methods put the way from the gaseous precursor to the film too far uphill, by a mean 1.6 to 1.9 eV a molecule (47% to 57% of the mean size). Their spread doesn't show this error, and how it's shared among the steps is unknown.", "A random 162 steps were searched again on PET-MAD alone, about three times as hard and from another seed. In rev-vdW-DF2 its top was over 0.1 eV lower (about 14% of a typical barrier) in 24, and that much higher in 11. Only 10 of the lower ones were converged saddles that lead to the products, and those were at most 0.5 eV lower.", "As a test of the program alone, VASP made r²SCAN+rVV10 single points on the same structures for 1099 steps of smaller fragments without spin. Its barriers differed from our DFT code's by a mean 0.004 eV (0.6% of their mean size), and by at most 0.03."], "outcome": "The top is a saddle that was converged on DFT's forces, with a negative curvature along its mode. DFT relaxations from its two sides gave the structures before and after it. Those could stop at 0.05 eV/Å, so either may be a shelf and no true minimum.", "top_above_the_reactants_eV": {"rev-vdW-DF2": 1.31, "r²SCAN+rVV10": 1.29, "optB88-vdW": 1.46, "RPBE": 1.86, "range": "0.57 eV, 39% of their mean size (0.17 eV without RPBE)"}, "reaction_energy_eV": {"rev-vdW-DF2": 0.17, "r²SCAN+rVV10": 0.06, "optB88-vdW": 0.31, "RPBE": 0.92, "range": "0.86 eV, 236% of their mean size (0.25 eV without RPBE)", "signs": "agree"}, "rates": {"about": "By transition-state theory, at kT/h over the highest in free energy of the top and the two sides, with no tunnelling, diffusion or count of equivalent paths. Where two fragments meet, a constant is per site, and is to be multiplied by both coverages. The adsorbate's atoms vibrate harmonically on a rigid slab, with imaginary modes and those under 50 cm⁻¹ raised to that, which understates the entropy of what is loosely bound.", "°C": [200, 300, 400], "forward": {"rev-vdW-DF2_zero_point_change_to_the_top_eV": -0.21, "rev-vdW-DF2_prefactor_over_the_top_at_300_°C_per_s": "5.5e+11", "log10_rate_constant_per_s": {"rev-vdW-DF2": [0.0, 2.1, 3.6], "r²SCAN+rVV10": [0.2, 2.3, 3.7], "optB88-vdW": [-1.6, 0.8, 2.5], "RPBE": [-5.9, -2.8, -0.6], "range": [6.1, 5.1, 4.3], "range_without_RPBE": [1.8, 1.5, 1.2]}}, "backward": {"rev-vdW-DF2_zero_point_change_to_the_top_eV": -0.01, "rev-vdW-DF2_prefactor_over_the_top_at_300_°C_per_s": "9.3e+12", "log10_rate_constant_per_s": {"rev-vdW-DF2": [1.0, 3.1, 4.6], "r²SCAN+rVV10": [0.0, 2.3, 3.9], "optB88-vdW": [0.8, 3.0, 4.5], "RPBE": [3.0, 4.8, 6.1], "range": [3.0, 2.5, 2.2], "range_without_RPBE": [1.0, 0.8, 0.7]}}}, "in_rev-vdW-DF2": {"apart": {"Ir(Cp)*": "Ir to 4 Ir", "Ir(cyclo[CCHCHCHCH])*": "Ir to 4 Ir; C to 1 Ir (×4)", "H*": "H to 2 Ir"}, "along_the_path": {"before": {"eV_against_the_top_on_the_structures_mesh": -0.36, "parting_C4–H5_Å": 1.1, "bonded": "Ir to 4 Ir; C to 1 Ir (×2)"}, "top": {"eV_against_the_top_on_the_structures_mesh": 0.0, "parting_C4–H5_Å": 1.51, "bonded": "Ir to 4 Ir; C to 1 Ir; C to 2 Ir; H to 1 Ir"}, "after": {"eV_against_the_top_on_the_structures_mesh": -0.63, "parting_C4–H5_Å": 2.86, "bonded": "Ir to 4 Ir; C to 1 Ir; C to 2 Ir; H to 2 Ir"}}, "at_the_top": {"bonds_to_the_slab_Å": {"Ir1–Ir(s)": [2.57, 2.58, 2.61, 2.69], "C2–Ir(s)": [2.19], "C4–Ir(s)": [2.14, 2.14], "H5–Ir(s)": [1.67]}, "own_bonds_Å": {"C2–C4": 1.47, "Ir1–C6": 2.29, "C4–C6": 1.5, "Ir1–C8": 2.13, "C6–C8": 1.44, "Ir1–C10": 2.25, "C2–C10": 1.49, "C8–C10": 1.44}, "bader_charge_e": -0.1, "bader_charges_e": {"Ir1": 0.12, "C2": -0.1, "C4": -0.2, "C6": -0.07, "C8": -0.1, "C10": -0.08}, "work_function_eV": {"clean": 5.81, "with_it": 4.75}, "d_band_centre_of_the_bonded_atoms_when_clean_eV": -2.02, "largest_move_of_a_slab_atom_Å": 0.24, "wavenumbers_cm-1": "829i 85 104 138 145 233 252 297 318 416 451 552 586 741 767 791 807 839 864 933 957 1013 1036 1096 1196 1240 1317 1334 1868 2925 3098 3112 3122", "structure_Å": "Ir1 0.00 0.00 1.78; C2 -2.37 -1.65 2.05; H3 -3.42 -1.98 2.15; C4 -1.29 -2.59 1.74; H5 -1.61 -4.06 1.88; C6 -0.14 -2.13 2.59; H7 0.78 -2.71 2.69; C8 -0.57 -1.12 3.51; H9 -0.09 -0.83 4.45; C10 -1.81 -0.62 2.97; H11 -2.42 0.16 3.42; Ir(s) -1.51 -1.27 0.07; Ir(s) -1.46 1.46 0.05; Ir(s) 1.37 -1.30 0.01; Ir(s) 1.28 1.44 0.09; Ir(s) -1.42 -4.09 0.22"}}, "doubts": ["Some of these results are doubtful; see the notes after them."], "notes_on_the_results": {"doubts": ["Ir(cyclo[CCHCHCHCH])* has a ring that lies on the slab, and holds its Ir by only one carbon, so it's well on the way to splitting."]}, "run_times": ["a search for a fragment's poses with the learned potential PET-MAD (91 atoms): 735 s on 16 vCPUs (Intel Xeon).", "a search for a step's saddles with the learned potential PET-MAD (91 atoms): 497 s on 16 vCPUs (AMD EPYC).", "rev-vdW-DF2 search for a saddle and its ends in our DFT code, with the learned potential PET-MAD choosing the steps, 2 runs (91 atoms): 1,064 to 2,128 s each on 16 vCPUs (AMD EPYC, Intel Xeon).", "rev-vdW-DF2 relaxation of a slab in our DFT code (80 atoms): 58 s on 16 vCPUs (Intel Xeon).", "rev-vdW-DF2 single point on a slab in our DFT code, with a search for lower electronic states, 3 runs (80 to 91 atoms): 29 to 1,394 s each on 16 vCPUs (AMD EPYC, Intel Xeon).", "r²SCAN+rVV10 single point on a slab in our DFT code, with a search for lower electronic states, 2 runs (80 to 91 atoms): 193 to 289 s each on 16 vCPUs (AMD EPYC, Intel Xeon).", "optB88-vdW single point on a slab in our DFT code, with a search for lower electronic states, 2 runs (80 to 91 atoms): 49 to 77 s each on 16 vCPUs (AMD EPYC).", "RPBE single point on a slab in our DFT code, with a search for lower electronic states, 2 runs (80 to 91 atoms): 56 to 70 s each on 16 vCPUs (AMD EPYC).", "searches for saddles and their ends with a learned potential, and not DFT (91 atoms): 32 s on one shared H100.", "rev-vdW-DF2 force constants of an adsorbate by finite differences in our DFT code, 2 runs (91 atoms): 1,479 to 2,018 s each on 16 vCPUs (Intel Xeon)."]}